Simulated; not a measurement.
{"material": "amorphous Si₆₂Al₃₂Sr₆ oxide", "family": "silicate glasses and oxynitrides", "design": {"base": "Si", "second": "Al", "second_percent": 32, "third": "Sr", "third_percent": 6, "fourth": null, "fourth_percent": 0, "nitrogen": 0}, "nominal_atomic_percent": {"Al": 11.51, "O": 64.03, "Si": 22.3, "Sr": 2.16}, "method": "One cell of this glass, which learned potentials quenched from the melt and DFT then relaxed. One cell's values scatter about the glass's. Springs kept the hot anions from pairing. So fast a quench leaves more disorder than a real glass has, and the composition may really crystallise or unmix. VASP then calculated the cells in r²SCAN+rVV10 at one k-point, without spin. A cell counts as relaxed if no force is over 0.15 eV/Å. A learned potential proposes how the ions follow a strain or a field, and directions in which it slides are pinned. That can leave one cell's modulus a fifth too high. The moduli are Voigt's averages, an upper bound. Neighbours are counted within 1.32 times the cation's usual distance to its three nearest anions, and their means are over the cations. The mean bond length averages each kind of bond's median. The formation energy is from the elements' crystals and molecules, whose runs had their own cutoff and k-meshes, with no correction. The electrons' responses are plain r²SCAN's. The spectrum is of independent electrons on a finer mesh, with the empty bands raised by HSE06's shift. Tauc's line is fitted where α is 30,000 to 200,000 per cm, and no gap is given where it ends well below the cells' lowest transitions. The index is at 633 nm, from ε∞ in a finite field, with that spectrum's dispersion.", "check_against_measurements": {"summary": "Against measurements on dense films and bulk glasses of oxides and oxynitrides, this method's mean error, and its root-mean-square error in a change, were: density 1% low and 5% (45 cases); Young's modulus 18% low and 21% (29 cases); index 1% high and 3% (34 cases); dielectric constant κ 3% low and 37% (76 cases); Tauc gap 13% low and 23% (31 cases, and 1 with no value). Over amorphous materials of all sorts, they were 1% high and 2% for 50 bond lengths, and 1% high and 13% for 53 coordination numbers. No formation energy or thermal conductivity was compared.", "properties": {"density": {"bar": "met", "least_change_taken_as_resolved": "12%"}, "Young's modulus": {"bar": "missed, with an error in a change of 21% (23% among films), against a bar of 11% and 64% for predicting no change", "least_change_taken_as_resolved": "26%"}, "refractive index": {"bar": "missed, with an error in a change of 4.1% among films, against a bar of 3.5% and 19% for predicting no change", "least_change_taken_as_resolved": "7%"}, "dielectric constant κ": {"bar": "missed, with an error in a change of 37% (45% among films), against a bar of 15% and 90% for predicting no change", "least_change_taken_as_resolved": "57%"}, "Tauc gap": {"bar": "missed, with an error in a change of 23%, against a bar of 9% and 39% for predicting no change", "least_change_taken_as_resolved": "26%"}, "mean bond length": {"bar": "missed, with an error in a change of 2.7% among films, against a bar of 2% and 22% for predicting no change", "least_change_taken_as_resolved": "4%"}, "mean coordination number": {"bar": "missed, with an error in a change of 13% (15% among films), against a bar of 10% and 69% for predicting no change", "least_change_taken_as_resolved": "17%"}}}, "atoms_in_the_cell": {"Al": 12, "O": 67, "Si": 23, "Sr": 3}, "density_g_per_cm3": 2.762, "youngs_modulus_gpa": 88.667, "mean_coordination": 4.316, "mean_bond_length_angstrom": 1.781, "formation_energy_ev_per_atom": -3.083, "bulk_modulus_gpa": 52.733, "shear_modulus_gpa": 36.346, "failures": [], "structure_from_the_learned_potential": {"cubic_cell_side_angstrom": 11.185, "positions_angstrom": {"Al": [[3.94, 3.063, 10.475], [0.72, 2.251, 5.887], [3.231, 6.721, 6.415], [4.222, 0.623, 1.593], [3.669, 0.048, 10.306], [6.647, 4.368, 8.736], [8.392, 8.982, 7.829], [5.376, 5.86, 4.006], [0.233, 7.096, 9.422], [9.909, 5.944, 2.392], [7.745, 6.956, 9.697], [3.611, 8.784, 4.748]], "O": [[0.659, 1.992, 1.908], [10.837, 5.718, 8.029], [0.742, 1.971, 9.097], [10.35, 7.315, 1.425], [6.602, 2.3, 2.483], [8.993, 9.401, 0.377], [0.803, 10.236, 6.642], [8.335, 5.06, 9.03], [10.867, 0.305, 10.821], [1.372, 2.578, 4.288], [7.362, 0.15, 9.221], [7.46, 9.33, 6.45], [7.37, 3.365, 4.796], [0.112, 8.958, 3.527], [1.328, 0.071, 3.663], [1.839, 4.162, 8.269], [9.322, 1.791, 9.225], [1.144, 10.089, 1.351], [8.878, 8.323, 4.414], [5.305, 10.992, 2.652], [0.192, 8.844, 10.607], [9.732, 10.087, 7.908], [3.378, 2.066, 9.085], [4.895, 4.279, 9.524], [5.666, 6.617, 2.444], [2.02, 10.74, 9.961], [8.77, 4.956, 6.408], [4.09, 6.943, 4.822], [3.173, 1.616, 2.55], [6.788, 2.615, 8.986], [11.071, 7.925, 5.937], [7.282, 8.569, 2.187], [6.294, 4.157, 7.024], [7.197, 6.93, 0.192], [10.691, 1.256, 6.578], [10.672, 6.408, 3.909], [6.689, 5.943, 5.108], [3.929, 6.319, 7.895], [8.626, 7.215, 7.861], [6.438, 9.989, 0.166], [1.809, 5.768, 6.17], [2.589, 8.408, 6.177], [4.694, 10.097, 5.077], [2.49, 6.216, 1.64], [3.794, 6.464, 10.561], [7.216, 8.794, 9.192], [3.737, 10.422, 0.662], [8.191, 5.914, 2.425], [7.641, 1.872, 0.118], [9.593, 10.544, 5.341], [9.222, 2.358, 2.18], [1.172, 6.113, 10.459], [2.778, 4.079, 0.042], [2.219, 1.981, 6.823], [10.806, 4.454, 2.116], [0.126, 3.85, 6.24], [5.539, 1.467, 4.74], [8.017, 0.038, 1.897], [9.655, 7.249, 10.081], [10.542, 2.947, 11.131], [5.028, 4.09, 3.866], [7.203, 10.59, 4.296], [2.718, 9.027, 3.268], [1.101, 7.977, 8.224], [6.192, 6.215, 9.08], [4.931, 10.557, 9.232], [4.436, 1.559, 0.058]], "Si": [[2.013, 2.525, 8.314], [0.836, 10.347, 10.952], [7.871, 1.635, 1.698], [8.247, 9.677, 5.104], [0.875, 4.881, 7.16], [10.039, 8.209, 0.181], [10.601, 2.957, 1.557], [10.462, 10.875, 6.677], [1.679, 1.552, 3.086], [2.45, 5.665, 0.14], [1.316, 9.815, 2.93], [7.146, 6.948, 1.803], [6.088, 2.855, 3.932], [7.806, 1.629, 9.718], [4.604, 5.917, 9.27], [6.416, 10.131, 9.74], [7.275, 4.642, 5.816], [7.669, 9.805, 1.225], [10.693, 1.735, 10.071], [10.455, 7.917, 4.431], [5.665, 11.047, 4.19], [9.174, 5.692, 7.766], [1.049, 8.665, 6.801]], "Sr": [[5.153, 1.596, 7.3], [4.071, 8.175, 1.281], [1.591, 5.038, 3.625]]}}, "structure_relaxed_by_dft": {"cubic_cell_side_angstrom": 11.148, "positions_angstrom": {"Al": [[3.951, 3.048, 10.459], [0.737, 2.245, 5.861], [3.231, 6.722, 6.388], [4.226, 0.629, 1.572], [3.625, 0.086, 10.235], [6.629, 4.331, 8.686], [8.354, 8.944, 7.822], [5.342, 5.857, 3.982], [0.242, 7.076, 9.413], [9.885, 5.914, 2.403], [7.732, 6.908, 9.666], [3.597, 8.769, 4.718]], "O": [[0.694, 1.992, 1.883], [10.826, 5.705, 8.018], [0.706, 1.966, 9.038], [10.298, 7.303, 1.449], [6.575, 2.305, 2.451], [8.937, 9.367, 0.366], [0.808, 10.219, 6.661], [8.322, 5.009, 8.986], [10.791, 0.305, 10.775], [1.391, 2.594, 4.273], [7.341, 0.107, 9.262], [7.418, 9.297, 6.444], [7.351, 3.372, 4.738], [0.112, 8.934, 3.544], [1.339, 0.081, 3.651], [1.883, 4.146, 8.266], [9.263, 1.796, 9.156], [1.087, 10.051, 1.339], [8.84, 8.282, 4.416], [5.289, 10.915, 2.621], [0.168, 8.802, 10.554], [9.686, 10.064, 7.905], [3.338, 1.995, 9.115], [4.852, 4.245, 9.448], [5.635, 6.575, 2.414], [1.98, 10.706, 9.893], [8.762, 4.954, 6.358], [4.077, 6.942, 4.791], [3.209, 1.621, 2.559], [6.721, 2.574, 8.925], [11.028, 7.906, 5.95], [7.268, 8.517, 2.208], [6.279, 4.145, 6.969], [7.192, 6.888, 0.195], [10.66, 1.263, 6.546], [10.649, 6.377, 3.918], [6.668, 5.948, 5.068], [3.93, 6.341, 7.867], [8.612, 7.185, 7.844], [6.357, 9.889, 0.194], [1.827, 5.746, 6.16], [2.574, 8.392, 6.14], [4.664, 10.088, 5.065], [2.513, 6.221, 1.659], [3.802, 6.442, 10.538], [7.178, 8.732, 9.176], [3.655, 10.431, 0.642], [8.167, 5.853, 2.429], [7.626, 1.904, 0.105], [9.566, 10.497, 5.337], [9.214, 2.343, 2.171], [1.181, 6.086, 10.443], [2.798, 4.063, 0.075], [2.247, 1.98, 6.804], [10.802, 4.446, 2.102], [0.142, 3.829, 6.262], [5.503, 1.477, 4.693], [7.967, 0.041, 1.876], [9.62, 7.191, 10.061], [10.505, 2.951, 11.078], [4.985, 4.09, 3.849], [7.184, 10.577, 4.29], [2.712, 9.002, 3.238], [1.135, 7.94, 8.218], [6.187, 6.162, 9.059], [4.886, 10.484, 9.2], [4.49, 1.564, 0.065]], "Si": [[2.005, 2.503, 8.306], [0.807, 10.313, 10.899], [7.854, 1.641, 1.679], [8.213, 9.64, 5.098], [0.901, 4.867, 7.164], [9.984, 8.173, 0.187], [10.588, 2.95, 1.543], [10.425, 10.848, 6.675], [1.705, 1.56, 3.075], [2.461, 5.65, 0.163], [1.303, 9.786, 2.914], [7.127, 6.897, 1.804], [6.057, 2.86, 3.894], [7.755, 1.613, 9.674], [4.592, 5.893, 9.233], [6.362, 10.059, 9.726], [7.265, 4.645, 5.766], [7.619, 9.756, 1.234], [10.623, 1.734, 10.018], [10.419, 7.886, 4.441], [5.643, 11.017, 4.162], [9.166, 5.662, 7.733], [1.055, 8.644, 6.802]], "Sr": [[5.046, 1.67, 7.2], [4.093, 8.199, 1.254], [1.618, 5.042, 3.62]]}}, "run_times": ["melt and quench on the learned potential PET-MAD-S 1.6 (with VASP's single points, to correct its pressure), 6 runs (103 to 105 atoms): 5,933 to 6,843 s each on 4 vCPUs (AMD EPYC).", "r²SCAN+rVV10 relaxation in VASP, 6 runs (103 to 105 atoms): 265 to 1,291 s each on 16 vCPUs (AMD EPYC, Intel Xeon).", "r²SCAN response to a field in VASP, 4 runs (103 atoms): 828 to 1,537 s each on 16 vCPUs (AMD EPYC, Intel Xeon).", "r²SCAN response to a field in VASP (again, by damped steps, as the Born charges had missed their sum rule), 2 runs (103 atoms): 1,850 to 2,104 s each on 16 vCPUs (AMD EPYC).", "r²SCAN+rVV10 force constants in VASP, 4 runs (103 atoms): 561 to 747 s each on 16 vCPUs (AMD EPYC, Intel Xeon).", "r²SCAN+rVV10 elastic constants in VASP, 6 runs (103 to 105 atoms): 858 to 1,340 s each on 16 vCPUs (AMD EPYC, Intel Xeon).", "HSE06 levels in VASP, 4 runs (103 atoms): 147 to 207 s each on 16 vCPUs (AMD EPYC, Intel Xeon).", "r²SCAN optical spectrum in VASP, 4 runs (103 atoms): 450 to 649 s each on 16 vCPUs (AMD EPYC, Intel Xeon)."]}